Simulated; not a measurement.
{"property": "capture of carriers at a defect's level", "host": "zinc-blende GaP", "formula": "GaP", "space_group": "F-43m", "defect": "Rh on a site of Ga", "symbol": "Rh_Ga", "level": "(+2/+1)", "series": ["Capture at the levels of Rh_Ga in zinc-blende GaP", "Capture at the (+2/+1) level of Rh_Ga in zinc-blende GaP, alone and with a neighbouring defect", "Capture at the (+2/+1) level of defects on a site of Ga in zinc-blende GaP", "Capture at the (+2/+1) level of Rh on a cation's site, in several hosts"], "method": "Every value is calculated by DFT, and not measured, in our plane-wave PAW DFT code. Each is under its method's name: the screened hybrid HSE06; DD-r²SCAN, which is r²SCAN with a share of 1/ε∞ = 0.107 of unscreened exact exchange; the middle-range hybrid HISS; or plain r²SCAN, whose gap is too narrow. The cell has 216 sites, on r²SCAN's lattice, with one mean-value k-point and smooth cutoffs centred on 360 eV (HSE06 and HISS) and 450 eV (DD-r²SCAN and r²SCAN). Each charge's start came from a search of many sites, shapes and spins in r²SCAN and HSE06. HSE06 relaxed those starts. To find two states that a downhill path joins, one charge's structure is then given the other charge and relaxed. Each method relaxed both states at those spins, and followed each along the line through the minima, with closed shells kept unpolarised. Lower electronic states were searched for at both minima's structures, and not at the other points. The points take a looser SCF tolerance than the default, which moved a test's energy by under 0.2 meV. Where the carrier leaves its orbital on the defect, the difference of the two curves is extended as a straight line. Levels have Kumagai and Oba's correction (Phys. Rev. B 89, 195205), and count from that method's own band edges. The ions beyond the cell are added, as a second vibration that a point charge displaces, to the relaxation energies, Huang–Rhys factors, light, barriers and cross-sections. Cross-sections follow Alkauskas, Yan and Van de Walle (Phys. Rev. B 90, 075202), on each method's anharmonic curves. All take HSE06's electron–phonon coupling with the bands within 26 meV of the edge, uncorrected for the cell's charge, and a point charge's Sommerfeld factor at HSE06's harmonic mean mass. That analysis is by our own code. There is no spin–orbit coupling, dispersion term, vibrational entropy or narrowing of the gap by vibrations.", "lab_check": {"result": "This kind missed most of the marks that were set before it was compared with measurements. Only its levels passed. The figures are HSE06's, mostly for Si, Ge and GaN, and no gate oxide or silicon nitride was checked.", "levels": "Passed in HSE06 and DD-r²SCAN, and missed in the other two. 55 of 57 were found, and missed by 0.13 eV on average (10% of the gap), and by up to 0.67. DD-r²SCAN's missed by 0.13, HISS's by 0.18 and r²SCAN's by 0.28. Differences within a host missed by 0.14 eV, which is 90% of their mean size, though those over 0.2 eV had the right sign in 93% of pairs. The only three in oxides (Ga₂O₃ and ZnO) were all about 0.4 eV too shallow (34 to 71% of their depth). HSE06's gaps of GaN and AlN are 8% too narrow, and the other hybrids' 5 to 16% too wide. Oxides' gaps may be further off.", "relaxation_energies": "Missed. 20 were too large by 0.17 eV on average (53% of the measured mean), as an offset and not a factor, and the other hybrids' were larger still. In GaN about 0.07 eV of that comes from how the measured ones are defined. Changes within a host were good to 28%, and those over 0.1 eV had the right sign in 96% of pairs. Ten phonon energies were 37% too low, largely as they leave out the ions beyond the cell.", "light": "Missed. All 16 energies were too low, by 0.45 eV on average (17%; DD-r²SCAN's missed by 12% and HISS's by 11%) and by up to 1.3 in ZnO, though changes over 0.2 eV within a host all had the right sign. Ten widths in GaN were within 11% on average, but their order was unreliable.", "cross_sections": "Missed badly. 30 of 44 got a value. The 16 that release under three times their relaxation energy were off by a median factor of 10, and by up to 10⁵. The other 14 were off by a median factor of about 6,000, and by up to 10¹⁰ or more, nearly all too low, as were all 7 at attractive centres.", "barriers": "Missed. The cross-sections' own had a value for only 11, which missed by 0.02 eV on average, or as much as their size. Of the 16 classical barriers on the curves, 8 were under 0.1 eV, and the rest were 0.12 to 2.3 eV. So a high barrier or a small cross-section here doesn't show that the real capture is slow."}, "known_error": "A random sample, of 69 levels of 25 defects, was repeated in HSE06 in a cell about twice as large, at one k-point. In gaps over 2 eV the levels moved by 0.3% of the gap on average, the relaxation energies by 1.5% of their mean and the barriers by 5% of theirs. In narrower gaps those were 1.3%, 7% and 27%, the last mostly in a few cases. Cross-sections typically moved under twofold, but at worst by over 10⁵ (in Ge). By the later, fuller set of those repeats, about one in nine distances between the minima, and one in seven Huang–Rhys factors, moved by 10% or more. Searching 26 crossings in all coordinates changed their barriers by about 20% of their mean, and lowered 5 by over 0.1 eV. In a small cell, VASP's HSE06 repeated 172 sums of the two relaxation energies to 0.3% of their mean in the wider gaps, and to 0.5% in the narrower. In one more it ended in another electronic state, and was 55% higher. A barrier that rests on an extended curve is rough. Searching 47 defects again, with three times the random moves, found a state that was over 0.1 eV lower at 5 of their 154 stable charges (3%), all in oxides.", "definitions": "Q is the mass-weighted distance along the straight line from the higher charge's minimum (x = 0) to the lower's (x = 1). A charge's relaxation energy is its energy at the other's structure above its own minimum. Its phonon energy is from the cell's curvature along Q about that minimum, and its Huang–Rhys factor counts the phonons in its relaxation. A barrier on the curves is the least classical energy at which the two states meet, with the carrier at its band's edge. Tunnelling or a crossing off the line can make a real activation energy far lower, and a repulsive centre's field adds to it. Marcus's is (released − λ)²/4λ, for the mean relaxation energy λ, where the two are within twofold. A capture is inverted if it releases more than the final charge's relaxation energy. Light's energies are vertical ones, between the level and that band's edge. They're given where they lie in the gap and both charges keep the carrier on the defect, and don't show that it glows. A width is at half height, for a Gaussian. It takes one vibration along the line for all those in the cell, and so is narrower than they would give wherever soft and stiff ones both take part. A cross-section is for direct capture by many phonons alone, into one final structure, and is the coefficient over √(3kT/m), with the density-of-states mass. It leaves out capture through excited or hydrogen-like states, other vibrations, Auger capture and light, so a real one can be far larger. The carrier is taken to be in its band, though many oxides trap holes by themselves. A host's atom between the sites, with an empty site beside it, has sometimes just swung aside by about 1 Å, with its bonds whole. A small v is a vacancy.", "notes_with_values_in_HSE06_unless_they_name_another_method": ["Some of these results are doubtful; see the notes after them."], "band_gap_eV": {"HSE06": 2.26, "DD-r²SCAN": 2.35, "HISS": 2.54, "r²SCAN": 1.85}, "level_above_valence_band_eV": {"HSE06": 0.07, "DD-r²SCAN": 0.12, "HISS": 0.07, "r²SCAN": -0.01}, "distance_between_the_minima_u½Å": {"HSE06": 2.16, "DD-r²SCAN": 1.99, "HISS": 2.13, "r²SCAN": 1.92}, "longest_move_of_an_atom_Å": {"HSE06": 0.14, "DD-r²SCAN": 0.13, "HISS": 0.15, "r²SCAN": 0.12}, "part_of_each_relaxation_energy_from_ions_beyond_the_cell_eV": 0.02, "states": [{"charge": 2, "net_spin_μB": 0, "structure_in_HSE06": "One Rh lies on a 4-fold site of Ga, with 4 P at 2.26 to 2.27 Å.", "relaxation_energy_eV": {"HSE06": 0.18, "DD-r²SCAN": 0.17, "HISS": 0.21, "r²SCAN": 0.15}, "phonon_energy_meV": {"HSE06": 17, "DD-r²SCAN": 18, "HISS": 18, "r²SCAN": 17}, "Huang_Rhys_factor": {"HSE06": 9.8, "DD-r²SCAN": 8.7, "HISS": 10.0, "r²SCAN": 7.9}}, {"charge": 1, "net_spin_μB": 1, "structure_in_HSE06": "One Rh lies on a 4-fold site of Ga, with 4 P at 2.27 to 2.32 Å.", "relaxation_energy_eV": {"HSE06": 0.21, "DD-r²SCAN": 0.19, "HISS": 0.23, "r²SCAN": 0.16}, "phonon_energy_meV": {"HSE06": 18, "DD-r²SCAN": 19, "HISS": 20, "r²SCAN": 18}, "Huang_Rhys_factor": {"HSE06": 10.0, "DD-r²SCAN": 9.3, "HISS": 11.0, "r²SCAN": 8.3}}], "electron_capture": {"reaction": "Rh_Ga(+2) + e⁻ → Rh_Ga(+1)", "centre": "attractive", "energy_released_eV": {"HSE06": 2.19, "DD-r²SCAN": 2.23, "HISS": 2.48, "r²SCAN": 1.86}, "barrier_rests_on_an_extended_curve_in": "HSE06, DD-r²SCAN, HISS and r²SCAN", "barrier_on_the_curves_eV": {"HSE06": "over 2.5", "DD-r²SCAN": "over 2.5", "HISS": "over 2.5", "r²SCAN": "over 2.5"}, "Marcus's_barrier_eV": {"HSE06": "over 2.5", "DD-r²SCAN": "over 2.5", "HISS": "over 2.5", "r²SCAN": "over 2.5"}, "emitted_light_eV": {"HSE06": 1.99, "DD-r²SCAN": 2.04, "HISS": 2.25, "r²SCAN": 1.69}, "its_width_at_0_K_eV": {"HSE06": 0.16, "DD-r²SCAN": 0.16, "HISS": 0.17, "r²SCAN": 0.15}, "doubts_on_the_cross_section": "In HSE06 the capture releases over three times its relaxation energy, where one vibration gives far too little, and other routes usually take over. An attractive centre often captures much faster through its hydrogen-like states.", "direct_multiphonon_cross_section_at_300_K_cm²": {"HSE06": "under 1e-24", "DD-r²SCAN": "under 1e-24", "HISS": "under 1e-24", "r²SCAN": "under 1e-24"}, "in_HSE06": {"coupling_eV_per_u½Å": 0.011, "coupling_taken_at": "Rh_Ga(+1)", "Sommerfeld_factor_at_300_K": 16.0}}, "hole_capture": {"reaction": "Rh_Ga(+1) + h⁺ → Rh_Ga(+2)", "centre": "repulsive", "energy_released_eV": {"HSE06": 0.07, "DD-r²SCAN": 0.12, "HISS": 0.07, "r²SCAN": -0.01}, "barrier_on_the_curves_eV": {"HSE06": 0.02, "DD-r²SCAN": 0.0, "HISS": 0.03, "r²SCAN": 0.05}, "Marcus's_barrier_eV": {"HSE06": 0.02, "DD-r²SCAN": 0.0, "HISS": 0.03, "r²SCAN": 0.04}, "absorbed_light_that_frees_the_carrier_eV": {"HSE06": 0.27, "DD-r²SCAN": 0.31, "HISS": 0.3, "r²SCAN": 0.15}, "direct_multiphonon_cross_section_at_300_K_cm²": {"HSE06": 3.2e-16, "DD-r²SCAN": 8.1e-16, "HISS": 2.2e-16, "r²SCAN": 5.2e-17}, "its_range_among_the_hybrids_in_decades": 0.6, "in_HSE06": {"coupling_eV_per_u½Å": 0.023, "coupling_taken_at": "Rh_Ga(+2)", "Sommerfeld_factor_at_300_K": 0.043, "coefficient_at_300_K_cm³_per_s": 4.6e-09, "cross_section_cm²": {"150 K": 1.1e-16, "450 K": 4.7e-16}, "its_activation_energy_near_300_K_eV": 0.03}}, "agreement_between_methods": {"the_level_lies": {"in the gap's lower half": "HSE06, DD-r²SCAN and HISS", "outside the gap": "r²SCAN"}, "the_lower_barrier_on_the_curves_is": {"the hole's": "HSE06, DD-r²SCAN, HISS and r²SCAN"}, "the_electron's_capture_is": {"inverted": "HSE06, DD-r²SCAN, HISS and r²SCAN"}, "the_hole's_capture_is": {"not inverted": "HSE06, DD-r²SCAN, HISS and r²SCAN"}, "range_of_λ_among_the_hybrids_as_percent_of_its_mean": 20}, "atoms_in_HSE06": {"orbital_that_takes_the_carrier": "By Löwdin's projections at x = 0.5 and one k-point, which can make like atoms differ, it has 28% on P1 (mostly p) and 27% on Rh1 (mostly d), and 5% on the half of the atoms that is furthest from the defect.", "bonds_and_near_distances_that_change_most_Å_from_+2_to_+1": ["P1–Rh1 2.258 → 2.315", "Ga3–P1 2.431 → 2.377", "P1–Ga5 2.431 → 2.378", "Ga4–P1 2.431 → 2.379", "Ga2–P3 2.426 → 2.381", "P4–Ga1 2.425 → 2.382"], "columns": "atom | place at x = 0, in Å from the defect's middle | move to x = 1, in Å | moments at x = 0 and 1, in μB | Bader charges likewise", "nearest_atoms": ["Rh1 | 0.00 0.00 0.00 | -0.05 0.05 -0.05 | 0.00 0.39 | -0.10 -0.06", "P1 | -1.30 1.30 -1.30 | -0.08 0.08 -0.08 | 0.00 0.19 | -0.58 -0.76", "P2 | 1.29 -1.29 -1.33 | 0.01 -0.01 0.07 | 0.00 0.04 | -0.60 -0.61", "P3 | 1.29 1.33 1.29 | 0.01 -0.07 0.02 | 0.00 0.04 | -0.60 -0.61", "P4 | -1.33 -1.29 1.29 | 0.07 -0.01 0.01 | 0.00 0.04 | -0.60 -0.61", "Ga1 | 0.02 -2.71 2.71 | 0.00 -0.01 0.01 | 0.00 0.03 | 0.95 0.96", "Ga2 | 2.72 -0.02 2.71 | 0.01 0.00 0.01 | 0.00 0.03 | 0.95 0.96", "Ga3 | -2.74 -0.03 -2.74 | -0.02 0.04 -0.02 | 0.00 0.01 | 0.95 0.96", "Ga4 | -2.74 2.74 0.03 | -0.02 0.02 -0.04 | 0.00 0.01 | 0.95 0.96", "Ga5 | 0.03 2.74 -2.74 | -0.04 0.02 -0.02 | 0.00 0.01 | 0.95 0.96"]}, "curves_in_HSE06": {"columns": "x | Q in u½Å | the cell's energy in eV above its own minimum, of Rh_Ga(+2) | of Rh_Ga(+1). Brackets mark a point that the curve leaves out, as one charge's electrons are changing their state there or before it, and a dash one that wasn't obtained.", "points": ["-3.98 | -8.58 | 2.589 | –", "-2.91 | -6.28 | 1.397 | –", "-1.91 | -4.13 | 0.603 | –", "-0.93 | -2.02 | 0.143 | (0.375)", "0.00 | 0.00 | 0.000 | 0.182", "0.25 | 0.54 | 0.010 | 0.103", "0.50 | 1.08 | 0.040 | 0.046", "0.75 | 1.62 | 0.089 | 0.012", "1.00 | 2.16 | 0.158 | 0.000", "1.87 | 4.04 | 0.546 | 0.142", "2.78 | 6.01 | (1.193) | 0.604", "3.71 | 8.00 | (1.992) | 1.402", "4.68 | 10.09 | – | 2.599"]}, "host_crystal": {"primitive_cell_Å": ["2.7260 -2.7260 0.0000", "-2.7260 0.0000 -2.7260", "2.7260 2.7260 0.0000"], "supercell_matrix": [[-3, -6, -3], [-3, 0, 3], [-3, 0, -3]], "nearest_image_Å": 16.4, "means_over_directions_in_r²SCAN": {"optical_permittivity": 9.38, "static_permittivity": 11.4, "mean_longitudinal_optical_phonon_meV": 49}, "masses_of_one_band_and_valley_in_HSE06": {"electron": {"density_of_states": 0.38, "harmonic_mean": 0.3}, "hole": {"density_of_states": 0.66, "harmonic_mean": 0.23}}}, "notes_on_the_results": {"notes_with_values_in_HSE06_unless_they_name_another_method": ["In r²SCAN the level lies outside the gap, so one of the two charges would give up its carrier to a band.", "In this host bonds that should be equal can come out slightly unequal. "]}, "run_times": ["HSE06 relaxation and search for lower electronic states in our DFT code, 3 runs (216 atoms): 36 to 39 s each on one H100.", "HSE06 in our DFT code: both charges' relaxations, the points of both curves, and the searches for lower electronic states (216 atoms): 375 s on one H100.", "HSE06 relaxation of the perfect supercell, and band edges in the primitive cell, in our DFT code (216 atoms): 11 s on one H200.", "HSE06 electron–phonon couplings with the band edges in our DFT code (216 atoms): 329 s on one H100.", "DD-r²SCAN in our DFT code: both charges' relaxations, the points of both curves, and the searches for lower electronic states (216 atoms): 561 s on one H100.", "DD-r²SCAN relaxation of the perfect supercell, and band edges in the primitive cell, in our DFT code (216 atoms): 14 s on one H200.", "HISS in our DFT code: both charges' relaxations, the points of both curves, and the searches for lower electronic states (216 atoms): 470 s on one H100.", "HISS relaxation of the perfect supercell, and band edges in the primitive cell, in our DFT code (216 atoms): 25 s on one H200.", "r²SCAN in our DFT code: both charges' relaxations, the points of both curves, and the searches for lower electronic states (216 atoms): 2,408 s on 32 vCPUs (AMD EPYC 9755).", "r²SCAN relaxation of the perfect supercell, and band edges in the primitive cell, in our DFT code (216 atoms): 47 s on 32 vCPUs (Intel Xeon)."]}